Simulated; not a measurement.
{"formula": "Sr3Pd2Au2Ge4", "space_group": "Immm", "property": "optical response and colour of a metal", "method": {"name": "r²SCAN", "program": "dft", "known_error": "In our tests on 21 metals, its reflectance near 633 nm missed the measured one by 4 percentage points in the median, but by 19 to 28 in copper, TiN and AuAl₂, and in an earlier test by 38 in VN."}, "notes": ["The spectrum is that of independent particles, without local fields or spin–orbit coupling. The free electrons' damping isn't calculated, but taken as 0.1 eV. The transitions between bands are smeared by 0.1 eV, and their lifetimes, which would smooth peaks and dips, are left out.", "The lowest plasmon is taken as the first energy at which ε₁ rises through zero with an ε₂ under 2, or under 5 if that zero is sharp. The strongest peak of energy loss can lie far higher. Over 8 eV ε₁ often grazes zero, so the plasmon can be many eV wide, and another zero could have counted. Its energy hasn't been tested against measurement."], "caution": "The crystal's structure or ground state is in some doubt; see the notes after the results.", "structure": {"cell": {"a": 4.439, "b": 4.503, "c": 25.097}, "sites": [["Sr", "2a", 0, 0, 0], ["Sr", "4j", 0.5, 0, 0.1462], ["Pd", "4j", 0.5, 0, 0.4047], ["Au", "4i", 0, 0, 0.2475], ["Ge", "4i", 0, 0, 0.4512], ["Ge", "4j", 0.5, 0, 0.3066]], "relaxed_in": "r²SCAN", "starting_structure": "a calculated one from the Open Quantum Materials Database"}, "values": {"unscreened_plasma_energy_of_free_electrons_eV": 4.03, "least_unscreened_plasma_energy_over_polarisations_eV": 3.73, "polarisation_of_plasmon_and_onset": "along a", "lowest_plasmon_eV": 12.64, "interband_onset_eV": null, "reflectance_percent": {"450 nm": 47, "550 nm": 56, "633 nm": 55, "650 nm": 55}, "permittivity_at_633_nm": {"ε1": -3.3, "ε2": 9.5}, "interband_ε2": {"0.5 eV": 59, "0.75 eV": 38, "1 eV": 25, "1.25 eV": 20, "1.5 eV": 13, "2 eV": 9.2, "3 eV": 7.5, "5 eV": 6.0}, "plasmonic_quality_−ε1/ε2_at_633_nm": 0.35, "colour_CIELAB": {"L*": 79, "a*": -3, "b*": 8, "C*": 8}, "sunlight_absorbed_by_an_opaque_piece_percent": 42, "daylight_through_a_10_nm_film_percent": 36, "width_of_hyperbolic_range_eV": 0.36, "absorption_of_a_small_sphere_in_water_um2_per_um3": {"400 to 700 nm": 27, "700 to 1350 nm": 8.1}, "mean_interband_ε2_from_800_to_2500_nm": 29}, "ground_state": {"method": "r²SCAN", "program": "dft", "energy_above_hull_meV_per_atom": 83, "magnetic_order": "none"}, "notes_on_the_results": {"notes": ["A reflectance is a flat surface's at normal incidence, and the colour is that of its mirror reflection in daylight. They and ε are means over polarisations. The film is free-standing, and the sunlight is AM1.5G. The sphere is far smaller than the wavelength, and a value for a range is a mean over photon energy.", "The crystal is so anisotropic that the film is calculated from the whole tensor of ε, and not from its mean. The film's value is the daylight that passes through flat grains which are much wider than the wavelength, averaged over all their orientations, for unpolarised light that falls face on. A single crystal 10 nm thick would pass 31 to 42%, depending on its orientation. A film whose grains are far smaller than its thickness would pass 36%, by Bruggeman's effective medium. We haven't tested either model of the grains against a measured film, and grains of a size between them can give a value outside both.", "The free electrons' plasma energy is 4.03 eV (4.5 along a, 3.8 along b and 3.7 along c). The plasmon is given for light polarised along a, where the crystal conducts best. That polarisation's ε₁ first rises through zero at 2.88 eV, but with an ε₂ of 7.9 that is too damped to count as a plasmon. The lowest zero that is sharp, or has little loss, is the plasmon at 12.64 eV.", "For light polarised along a, the ε₂ of the transitions between bands is already over 1 at 0.3 eV, the lowest energy that is looked at, so no onset is given. A clear window, in which it stays under 1 just above the plasmon, is looked for only where the plasmon lies under 5 eV.", "At 633 nm, by axis, ε is −3.5 + 13i along a, 8.7 + 7.4i along b and −15 + 8.5i along c. Depending on the polarisation, it reflects 52% along a, 32% along b and 79% along c, a contrast of 47 points.", "The absorption of a small sphere of it in water has no strong, clear peak between 0.5 and 5 eV, but rises to 60 μm² per μm³ by 5 eV. The sphere's plasmon needs ε₁ near −3.5 and a small ε₂.", "From 1.81 eV to 2.17 eV the crystal is hyperbolic: ε₁ is negative for one polarisation and positive for another, and in both larger in size than ε₂. The loss matters least at 1.92 eV, where ε is −3.6 + 13i along a, 8.2 + 6.8i along b and −16 + 9.1i along c. Its lower end is set by the positive ε₁, and just beyond it ε is 6.2 + 6.3i along b. Its upper end is set by the positive ε₁, and just beyond it ε is 11 + 11i along b.", "The remaining notes are on the crystal's structure and ground state.", "The crystal lies 83 meV per atom above another structure of this formula, one from OQMD in space group Immm too but with its atoms arranged differently."]}, "run_times": {"this_property": ["r²SCAN single point with independent-particle optics (11 atoms, 240 k-points, 179 bands, k·p interpolation between the k-points): 4.0 min on 4 vCPUs (Intel Xeon)."]}}